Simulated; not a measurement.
{"formula": "CoSn3", "space_group": "Cmce", "property": "dilute substitutional solute", "of": {"solute": "Cu"}, "method": {"name": "r²SCAN supercell, relaxed in a fixed cell and corrected for its strain", "program": "dft", "known_error": "In pure non-magnetic metals, plain r²SCAN missed 22 measured heats of solution by 0.13 eV on average and up to 0.5, 32 changes of volume by 0.6 Å³ and up to 3.8, with transition metals' the worst, and 18 bindings with a vacancy by 0.07 eV and up to 0.2, and all three heats at saturation were 0.3 to 0.7 eV too high; no compound was checked; no magnet was checked in this functional."}, "notes": ["One atom of Cu took the place of one of Co or Sn in an antiferromagnetic supercell of 64 atoms that repeats every 8.9 Å, and the atoms were relaxed in the fixed cell. Each of three unlike sites was calculated.", "An element's sites are numbered in the order in which the structure lists them.", "The values leave out spin–orbit coupling.", "The remaining notes are on the crystal's structure and ground state.", "r²SCAN puts the magnetic metals Cr, Fe and Co too low in energy beside many of their compounds, so one that has been made can seem unstable, most of all where that element is among its competing phases. r²SCAN puts grey tin, the reference for Sn, about 0.1 eV per atom too far below white tin, the metal (against the real difference in Mehl et al., arXiv:2010.07168). So a metal's formation energy can be about 0.1 eV too high for each Sn atom, as our fit to measured intermetallics also finds, with a wide scatter. That changes its energy above the hull only where elemental Sn is a competing phase.", "r²SCAN can give a metal moments that are too large, or that the real one lacks, and can choose the wrong order."], "caution": "Some of these results are doubtful; see the notes after them.", "values": {"heat_of_solution_from_its_element_eV": null, "heat_of_solution_at_saturation_eV": null, "change_of_volume_Å3_per_solute_atom": null}, "structure": {"cell": {"a": 17.213, "b": 6.259, "c": 6.277}, "sites": [["Co", "8d", 0.0789, 0, 0], ["Sn", "8f", 0, 0.162, 0.3386], ["Sn", "16g", 0.1652, 0.2036, 0.7046]], "relaxed_in": "r²SCAN", "starting_structure": "a calculated one from the Materials Project"}, "ground_state": {"method": "r²SCAN", "program": "dft", "energy_above_hull_meV_per_atom": 92, "magnetic_order": "antiferromagnetic"}, "notes_on_the_results": {"notes": ["With the Cu on Co, a check fails. It changes the moments of atoms over 5.1 Å away by up to 0.4 μB, so the supercell has left the crystal's magnetic state. So the numbers below are only as calculated, and none counts as a value.", "Its heat of solution on Co is 0.23 eV, counted from fcc Cu (space group Fm-3m). By these energies the host lies above a mixture of other phases, and so can't grow in equilibrium. The conditions that those would set stand in for its growth, with a chemical potential, counted from the element at 0 K, of 0.00 eV for Co. The heat would be 0.49 eV on Sn2 and 0.86 eV on Sn1. None of the compounds of Cu that were calculated would form first in that growth, so the heat at saturation is the same. The higher the heat at saturation, the less dissolves. The host lies 92 meV per atom above its competing phases of other formulas, and is taken as level with them for the chemical potentials, which is a convention: setting them by the host and some of those phases could move a heat by many times that much.", "With the Cu on Co, relaxing moves the nearest atoms: 8 Sn by 0.07 Å outwards on average; 1 Co by 0.09 Å inwards. The Cu ends 0.05 Å off the site, and as nearest neighbours has 1 Co at 2.68 Å and 8 Sn at 2.75 to 2.81 Å. By the cell's stress and the host's bulk modulus, each atom of Cu would swell the crystal by 1.3 Å³, or 6% of a mean atom's volume. The Cu itself has next to no moment. The cell has a net moment of 0.62 μB.", "On Sn2 the Cu would change the volume by −7.3 Å³, and has 2 Co at 2.73 Å and 6 Sn at 2.72 to 3.01 Å. On Sn1 it would change the volume by −8.1 Å³, and has 4 Co at 2.70 Å and 5 Sn at 2.80 to 3.05 Å.", "No site between the atoms was calculated. Each cell was relaxed again after the Cu had been pushed 0.3 Å off its place, so that no symmetry could hold it. That gained no more than 0.02 eV. A lower form may still have been missed. Zero-point motion and the entropy of vibrations are left out."]}, "run_times": {"this_property": ["Choice of a supercell: 3 s on 16 vCPUs (AMD EPYC).", "r²SCAN single point (32 atoms, 200 k-points, spin-polarised): 81 s on 16 vCPUs (AMD EPYC).", "r²SCAN single point, 18 runs (spin-polarised): from 84 s (32 atoms, 200 k-points) to 12 min (64 atoms, 100 k-points) on 16 vCPUs (AMD EPYC), summing to 1.8 h.", "r²SCAN relaxation in a fixed cell, 10 runs (64 atoms, 16 k-points, spin-polarised): from 3.6 min (5 steps) to 8.8 min (6 steps) on 16 vCPUs, summing to 58 min.", "Together these used 45 vCPU-hours.", "Its runs, timed or not, include those on the perfect crystal, but not any shared ones behind its elements' energies and its competing phases."]}}